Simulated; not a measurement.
{"formula": "LiAgPbCl6", "space_group": "P-31c", "property": "Bader charges", "method": {"name": "r²SCAN+rVV10, with Bader's analysis of the density", "program": "our DFT code", "known_error": "In our tests on over 100 crystals, our DFT code's and VASP's mean charges of an element differed by 0.01 e in the median, and by about 0.3 e at most, in perchlorates, where our DFT code's match a calculation with all the electrons."}, "notes": ["A Bader charge is not an oxidation state: in a salt it's usually smaller, and in an alloy it also counts how the atoms share the space.", "Our own script averages the atoms' charges, and gives any maximum of the density on a bond between two like atoms of a non-metal or metalloid to those atoms.", "The values leave out spin–orbit coupling.", "The remaining notes are on the crystal's structure and ground state.", "r²SCAN+rVV10 puts Cu's and Ag's filled d levels too high, so such a compound's gap is typically 1 to 2 eV too narrow, and can close."], "values": {"mean_charges_e": {"Li": 0.91, "Ag": 0.72, "Pb": 1.71, "Cl": -0.56}, "mean_basin_volumes_Å3": {"Li": 3.6, "Ag": 18.6, "Pb": 16.9, "Cl": 28.8}}, "structure": {"cell": {"a": 6.418, "c": 11.894}, "sites": [["Li", "2c", "1/3", "2/3", 0.25], ["Ag", "2b", 0, 0, 0], ["Pb", "2d", "2/3", "1/3", 0.25], ["Cl", "12i", 0.0026, 0.3476, 0.1275]], "relaxed_in": "r²SCAN+rVV10", "starting_structure": "a calculated one from the Alexandria database"}, "ground_state": {"method": "r²SCAN+rVV10", "program": "our DFT code", "energy_above_hull_meV_per_atom": 38, "magnetic_order": "none"}, "run_times": {"this_property": ["Our DFT code, r²SCAN+rVV10 single point with Bader charges (18 atoms, 144 k-points): 14 s on 16 vCPUs (AMD EPYC)."]}}